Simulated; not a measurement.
{"material": "amorphous SiO₂/largely crystalline HfO₂ with an oxide layer of 75% Ce and 25% Sc", "family": "dipole layers between amorphous silica and largely crystalline hafnia", "design": {"dopant": "Ce", "codopant": "Sc", "share": 25}, "added_cations_1e14_per_cm2": {"Ce": 5.44, "Sc": 1.81}, "method": "Learned potentials made this structure. NEP89 quenched the two films, and PET-MAD relaxed them, and then, with every mass set to 25 u, melted the middle of the stack at 5000 K, held it at 3200 K for 4.5 ps, cooled it to 1400 K in 9 ps and then to 100 K, and relaxed it. r²SCAN at 500 eV (PAW, Γ point, dipole correction) then relaxed it for up to 12 steps, towards 0.12 eV/Å. Atoms tagged 0 stayed where the potentials put them, and those tagged 2 moved as one body. The undoped stacks' and crystalline oxides' values were calculated beforehand in the DFT code, with the same PAW files. A threshold shift is the vacuum step of a blank, which is the same stack with a layer of HfO₂, less this stack's.", "check_against_measurements": "This method missed its check: for six elements, differences between mean shifts were 0.32 V off, where 0.25 was allowed and predicting no change gives 0.44. That supports a large change's direction, and not its size. The other quantities are unchecked. No measured shift was compared for Ce. Measured with Sc alone, in other stacks: −0.05 V for a whole film of its oxide, with fixed charge taken out (Adachi et al., ECS Transactions 11(4), 157, 2007).", "limits": "There is no silicon channel, gate metal or fixed charge, and the layer was put at the interface by hand. The potentials have no explicit long-range electrostatics. PET-MAD's energies favour large dipoles more than r²SCAN's do, so it probably exaggerates differences between layers. The slab's free faces can set its gap. The melt's height is fixed by an assumed volume for each oxide, which the added thickness mostly repeats.", "note": "This is one small glass. Its step scatters from glass to glass by 0.6 to 1.2 V, depending on the layer, so only the mean of many is a prediction. A state's shares are as the DFT code divides it among the atoms, and another division would give other shares.", "zero_of_the_shifts": "The blank only adds HfO₂ to HfO₂, which should shift nothing, yet its vacuum step lies 0.26 ± 0.05 V from that of the stack with no layer, for an unknown cause. So the zero of these shifts is unsure by about that much, and those from the blank were mostly more negative than the measured ones.", "threshold_shift_of_all_cells_V": {"mean": -0.376, "standard_error": 0.057, "cells": 125, "mean_from_the_stack_with_no_layer": -0.111}, "r2SCAN": {"vacuum_step_hafnia_less_silica_eV": -1.734, "slab_gap_eV": 1.555, "highest_filled_state_shares": {"O": 0.87, "Si": 0.01, "Hf": 0.0, "Ce": 0.11, "Sc": 0.0}, "lowest_empty_state_shares": {"O": 0.03, "Si": 0.0, "Hf": 0.0, "Ce": 0.96, "Sc": 0.0}, "threshold_shift_V": 0.057, "largest_force_left_eV_per_angstrom": 0.099, "dopants": {"Ce": {"effective_coordination_number": 4.26, "oxygen_bond_angstrom": 2.176, "share_of_its_oxygens_on_Si": 0.52, "share_of_its_oxygens_on_Hf": 0.36}, "Sc": {"effective_coordination_number": 5.05, "oxygen_bond_angstrom": 2.099, "share_of_its_oxygens_on_Si": 0.22, "share_of_its_oxygens_on_Hf": 0.33}}, "Si_O_Si_bridges": 40, "oxygens_on_one_Si": 16, "O_O_bonds": 0}, "structure_from_the_learned_potentials": {"cell_angstrom": [10.5, 10.5, 30.0], "elements": "O O O O Si O O Si Si Si O O Si O O O O Si Si O O O O O Si Si O Si O O O O O Si Si Si O Si Si Si Si O O O O O O Si O O O O O O O O O O Si Si Si O O Si O O Si O O O Si O O O Hf O O Hf O O O Hf O O Hf O Hf Hf O O O O Hf Hf Hf O O O Hf Hf O O O O O O O Hf Hf Hf Hf O O Hf Hf O O O O Hf O O Hf Hf O Hf O Hf O O O Hf O O O O O O Hf O O O O O O Ce O O Ce Ce O O O O O O Ce O Ce Sc O O O O Sc Ce O", "tags": "01001011111001110110111010011010100000000111001001101010000100000110111021211212122221222112111221122222221111111222111112112112121212122222121111111111111111111111111", "positions_angstrom": [[6.782, 2.084, 7.72], [9.536, 8.084, 10.828], [2.41, 1.189, 8.517], [6.141, 0.869, 5.48], [2.264, 4.946, 14.203], [6.708, 7.78, 6.748], [4.658, 7.625, 12.183], [7.632, 9.21, 15.859], [10.291, 4.961, 9.995], [5.533, 6.617, 11.264], [0.755, 5.307, 19.876], [4.824, 8.987, 5.601], [7.979, 6.825, 7.167], [9.32, 4.66, 13.57], [4.768, 6.25, 9.877], [0.935, 5.847, 10.734], [10.348, 5.186, 8.402], [2.438, 0.48, 9.998], [8.428, 7.157, 10.106], [9.706, 1.882, 8.123], [3.823, 0.456, 10.841], [9.57, 3.205, 16.884], [8.835, 5.59, 10.384], [5.014, 4.557, 7.917], [5.219, 1.134, 11.305], [10.426, 5.354, 6.786], [1.465, 5.712, 6.335], [10.455, 1.982, 11.194], [2.052, 9.411, 9.644], [2.702, 5.34, 8.612], [10.432, 3.426, 10.466], [10.083, 3.88, 6.23], [3.234, 4.413, 12.972], [9.359, 0.531, 8.957], [7.016, 2.098, 6.107], [4.957, 0.007, 6.208], [5.346, 5.989, 5.658], [6.513, 0.741, 8.577], [1.21, 9.049, 8.24], [5.143, 7.518, 6.268], [9.977, 2.309, 6.576], [6.951, 7.276, 10.804], [1.568, 10.494, 17.981], [3.027, 6.202, 15.021], [9.336, 6.486, 6.291], [7.905, 10.429, 8.596], [0.165, 0.998, 15.164], [2.366, 6.455, 7.485], [0.948, 1.643, 6.241], [7.05, 1.703, 14.224], [6.033, 1.393, 9.956], [7.331, 5.355, 7.356], [1.017, 5.853, 13.625], [8.602, 1.874, 5.767], [4.978, 2.46, 12.248], [1.222, 7.476, 8.031], [6.362, 3.542, 5.707], [3.753, 7.246, 7.131], [2.174, 0.802, 6.921], [4.431, 3.987, 11.98], [5.979, 4.816, 6.637], [10.334, 9.829, 8.516], [5.356, 10.391, 7.806], [4.13, 4.898, 9.233], [1.809, 9.721, 6.893], [3.94, 3.823, 10.412], [6.52, 0.25, 13.697], [3.577, 0.885, 6.101], [1.405, 1.261, 10.96], [9.393, 0.966, 10.491], [3.069, 10.218, 17.438], [8.545, 7.534, 8.486], [7.741, 5.569, 22.693], [0.507, 5.656, 16.46], [2.489, 6.688, 22.99], [7.456, 0.477, 19.187], [1.974, 9.341, 20.46], [9.491, 1.436, 22.991], [8.896, 9.921, 16.618], [7.739, 8.095, 22.501], [9.08, 6.428, 18.229], [4.239, 4.104, 24.09], [4.231, 2.848, 22.507], [5.989, 8.06, 24.453], [2.489, 1.439, 22.991], [9.437, 0.772, 20.972], [5.991, 6.686, 22.985], [4.238, 9.353, 24.088], [2.492, 5.254, 24.52], [3.442, 6.018, 17.803], [6.786, 2.282, 17.172], [0.736, 8.094, 22.504], [0.803, 7.422, 20.335], [1.879, 3.635, 20.311], [4.475, 5.932, 19.493], [5.992, 5.252, 24.514], [0.737, 2.845, 22.509], [6.057, 6.379, 20.874], [6.03, 9.552, 18.614], [5.99, 1.437, 22.99], [9.49, 2.809, 24.462], [2.487, 8.061, 24.459], [5.989, 0.001, 24.516], [2.49, 0.003, 24.518], [4.239, 0.322, 22.698], [7.739, 2.844, 22.506], [1.401, 3.392, 18.396], [2.138, 6.975, 16.725], [0.68, 0.358, 19.892], [10.278, 4.773, 18.094], [8.075, 9.736, 20.705], [3.138, 8.842, 16.545], [6.221, 5.605, 18.422], [0.739, 9.35, 24.088], [7.74, 9.349, 24.087], [9.49, 10.499, 24.518], [5.038, 0.069, 14.366], [3.329, 1.054, 16.518], [7.544, 8.264, 19.203], [8.348, 2.25, 18.382], [9.913, 9.106, 19.68], [7.74, 0.32, 22.7], [9.636, 8.307, 17.676], [7.748, 6.075, 19.776], [9.489, 8.058, 24.456], [3.914, 8.971, 20.654], [8.548, 4.082, 19.277], [7.741, 4.103, 24.086], [2.797, 6.95, 20.81], [9.488, 5.252, 24.516], [1.838, 8.956, 13.535], [0.74, 4.101, 24.093], [2.056, 1.633, 20.708], [5.988, 2.812, 24.458], [4.713, 7.994, 19.162], [0.74, 0.318, 22.698], [0.742, 5.567, 22.7], [2.488, 2.812, 24.463], [9.491, 6.686, 22.986], [4.231, 8.097, 22.504], [3.648, 4.251, 20.127], [4.238, 5.571, 22.699], [10.119, 1.376, 18.511], [9.383, 6.782, 20.91], [7.998, 5.078, 15.591], [0.684, 7.452, 12.029], [9.794, 7.917, 13.629], [5.596, 5.139, 12.037], [3.997, 8.452, 14.075], [5.275, 2.044, 15.755], [5.896, 9.783, 20.783], [1.796, 3.649, 15.077], [5.094, 4.012, 15.472], [10.026, 2.034, 12.728], [6.297, 9.696, 16.658], [6.225, 0.142, 12.116], [6.206, 5.786, 16.128], [4.113, 10.338, 18.708], [9.063, 2.96, 14.401], [9.686, 6.266, 14.848], [7.562, 9.631, 14.278], [5.516, 7.504, 14.996], [1.022, 7.596, 18.388], [8.077, 7.657, 16.13], [0.185, 9.488, 14.597], [1.15, 2.042, 16.607], [0.381, 8.178, 16.048]]}, "structure_after_r2SCAN": {"cell_angstrom": [10.5, 10.5, 30.0], "elements": "O O O O Si O O Si Si Si O O Si O O O O Si Si O O O O O Si Si O Si O O O O O Si Si Si O Si Si Si Si O O O O O O Si O O O O O O O O O O Si Si Si O O Si O O Si O O O Si O O O Hf O O Hf O O O Hf O O Hf O Hf Hf O O O O Hf Hf Hf O O O Hf Hf O O O O O O O Hf Hf Hf Hf O O Hf Hf O O O O Hf O O Hf Hf O Hf O Hf O O O Hf O O O O O O Hf O O O O O O Ce O O Ce Ce O O O O O O Ce O Ce Sc O O O O Sc Ce O", "tags": "01001011111001110110111010011010100000000111001001101010000100000110111021211212122221222112111221122222221111111222111112112112121212122222121111111111111111111111111", "positions_angstrom": [[6.782, 2.084, 7.72], [9.632, 8.022, 10.832], [2.41, 1.189, 8.517], [6.141, 0.869, 5.48], [2.5, 4.897, 14.204], [6.708, 7.78, 6.748], [4.755, 7.509, 12.208], [7.912, 9.083, 15.805], [10.31, 4.926, 9.99], [5.625, 6.551, 11.236], [1.068, 5.156, 19.874], [4.824, 8.987, 5.601], [7.979, 6.825, 7.167], [9.558, 4.612, 13.582], [4.774, 6.239, 9.889], [0.97, 5.777, 10.744], [10.348, 5.186, 8.402], [2.468, 0.467, 9.986], [8.494, 7.136, 10.101], [9.706, 1.882, 8.123], [3.858, 0.42, 10.83], [9.894, 3.062, 16.863], [8.862, 5.56, 10.384], [5.014, 4.557, 7.917], [5.267, 1.06, 11.313], [10.426, 5.354, 6.786], [1.465, 5.712, 6.335], [10.489, 1.955, 11.191], [2.075, 9.402, 9.632], [2.702, 5.34, 8.612], [10.445, 3.389, 10.452], [10.083, 3.88, 6.23], [3.417, 4.401, 12.936], [9.359, 0.531, 8.957], [7.016, 2.098, 6.107], [4.957, 0.007, 6.208], [5.346, 5.989, 5.658], [6.513, 0.741, 8.577], [1.21, 9.049, 8.24], [5.143, 7.518, 6.268], [9.977, 2.309, 6.576], [7.012, 7.261, 10.788], [1.871, 10.367, 17.977], [3.271, 6.143, 15.022], [9.336, 6.486, 6.291], [7.905, 10.429, 8.596], [0.471, 0.897, 15.129], [2.366, 6.455, 7.485], [0.948, 1.643, 6.241], [7.214, 1.63, 14.133], [6.084, 1.362, 9.982], [7.331, 5.355, 7.356], [1.252, 5.806, 13.641], [8.602, 1.874, 5.767], [5.058, 2.397, 12.244], [1.222, 7.476, 8.031], [6.362, 3.542, 5.707], [3.753, 7.246, 7.131], [2.174, 0.802, 6.921], [4.563, 3.927, 11.922], [5.979, 4.816, 6.637], [10.334, 9.829, 8.516], [5.356, 10.391, 7.806], [4.13, 4.898, 9.233], [1.809, 9.721, 6.893], [3.999, 3.781, 10.384], [6.669, 0.162, 13.689], [3.577, 0.885, 6.101], [1.443, 1.242, 10.959], [9.418, 0.942, 10.499], [3.379, 10.111, 17.444], [8.545, 7.534, 8.486], [8.079, 5.408, 22.711], [0.817, 5.524, 16.473], [2.827, 6.527, 23.007], [7.789, 0.358, 19.187], [2.306, 9.193, 20.465], [9.829, 1.275, 23.008], [9.202, 9.784, 16.535], [8.076, 7.934, 22.518], [9.368, 6.302, 18.206], [4.577, 3.943, 24.107], [4.569, 2.686, 22.524], [6.327, 7.899, 24.47], [2.826, 1.278, 23.009], [9.778, 0.603, 20.999], [6.329, 6.525, 23.002], [4.576, 9.192, 24.105], [2.83, 5.093, 24.537], [3.756, 5.926, 17.836], [7.157, 2.076, 17.013], [1.074, 7.933, 22.521], [1.134, 7.275, 20.35], [2.213, 3.491, 20.278], [4.797, 5.8, 19.516], [6.33, 5.091, 24.531], [1.075, 2.684, 22.526], [6.389, 6.23, 20.898], [6.349, 9.443, 18.63], [6.328, 1.276, 23.007], [9.828, 2.648, 24.479], [2.825, 7.9, 24.477], [6.327, -0.16, 24.534], [2.828, -0.158, 24.535], [4.577, 0.161, 22.715], [8.077, 2.683, 22.523], [1.726, 3.265, 18.373], [2.43, 6.856, 16.76], [1.009, 0.212, 19.89], [10.584, 4.642, 18.092], [8.396, 9.612, 20.719], [3.435, 8.726, 16.564], [6.529, 5.488, 18.446], [1.077, 9.189, 24.106], [8.078, 9.188, 24.104], [9.828, 10.338, 24.535], [5.244, -0.021, 14.461], [3.629, 0.951, 16.53], [7.869, 8.139, 19.197], [8.655, 2.11, 18.321], [10.236, 8.969, 19.685], [8.078, 0.159, 22.717], [9.918, 8.186, 17.702], [8.074, 5.948, 19.788], [9.826, 7.897, 24.473], [4.246, 8.84, 20.688], [8.847, 3.936, 19.238], [8.079, 3.942, 24.104], [3.136, 6.798, 20.824], [9.826, 5.091, 24.533], [2.1, 8.843, 13.56], [1.078, 3.94, 24.11], [2.37, 1.495, 20.697], [6.326, 2.651, 24.475], [5.06, 7.871, 19.21], [1.078, 0.157, 22.716], [1.079, 5.406, 22.717], [2.826, 2.65, 24.48], [9.829, 6.524, 23.004], [4.569, 7.936, 22.521], [3.989, 4.078, 20.088], [4.576, 5.41, 22.716], [10.425, 1.26, 18.536], [9.714, 6.634, 20.919], [8.365, 4.942, 15.68], [0.852, 7.428, 11.999], [10.043, 7.882, 13.653], [5.757, 5.045, 11.937], [4.215, 8.332, 14.118], [5.494, 2.034, 15.708], [6.234, 9.676, 20.803], [2.142, 3.576, 15.085], [5.471, 4.007, 15.468], [10.096, 1.991, 12.738], [6.596, 9.454, 16.678], [6.241, 0.034, 12.133], [6.592, 5.769, 16.168], [4.43, 10.212, 18.702], [9.197, 2.921, 14.427], [10.004, 6.19, 14.867], [7.744, 9.561, 14.247], [5.808, 7.356, 14.947], [1.304, 7.447, 18.403], [8.384, 7.533, 16.056], [0.476, 9.383, 14.656], [1.442, 1.927, 16.584], [0.675, 8.034, 16.073]]}, "run_times": ["melt and quench of 2 cells with the learned potential PET-MAD, 64 runs (167 atoms): 2,553 to 7,236 s each on 4 vCPUs (AMD EPYC, Intel Xeon).", "r²SCAN relaxation, 128 runs (167 atoms): 514 to 8,829 s each on 16 vCPUs (AMD EPYC, Intel Xeon).", "HSE06 single point, 4 runs (167 atoms): 463 to 1,348 s each on 16 vCPUs (AMD EPYC, Intel Xeon)."]}